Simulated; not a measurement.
{"formula": "NbFeRh6", "space_group": "P4/mmm", "property": "electric field gradients and quadrupole couplings", "method": {"name": "r²SCAN", "program": "dft", "known_error": "In our tests on 74 crystals, none a known magnet or with a U, 83 quadrupole couplings lay typically 10% from the measured ones, but small ones can be far off, and in four salts with nearly degenerate d orbitals Fe's Mössbauer splittings were mostly 1.6 to 3 times too large."}, "notes": ["The gradients are for atoms at rest. Vzz is the tensor's principal value of largest size. A coupling is the size of eQVzz/h, for the isotope's tabulated quadrupole moment Q (Stone, IAEA, INDC(NDS)-0833, 2021). A site's number counts its element's sites in the structure's order.", "The gradients are those of the magnetic state, whose order, uneven filling of the orbitals or slight distortion can give a site a gradient or an asymmetry that the structure's symmetry forbids. Where it makes a site's atoms differ, the largest is given. An NQR line leaves out the hyperfine field of that order, which would split it.", "The remaining notes are on the crystal's structure and ground state.", "r²SCAN puts the magnetic metals Cr, Fe and Co too low in energy beside many of their compounds, so one that has been made can seem unstable, most of all where that element is among its competing phases.", "r²SCAN can give a metal moments that are too large, or that the real one lacks, and can choose the wrong order."], "caution": "Some of these results are doubtful; see the notes after them.", "structure": {"cell": {"a": 5.416, "c": 3.817}, "sites": [["Nb", "1a", 0, 0, 0], ["Fe", "1c", 0.5, 0.5, 0], ["Rh", "2f", 0, 0.5, 0], ["Rh", "4k", 0.2532, 0.2532, 0.5]], "relaxed_in": "r²SCAN", "starting_structure": "a calculated one from the Alexandria database"}, "values": {"sites": {"Nb": {"Vzz_1e21_V_per_m2": -1.58, "asymmetry": 0.0, "Vzz_axis": "along c", "isotope": "93Nb", "quadrupole_coupling_size_MHz": 12.2, "highest_NQR_line_MHz": 2.04}, "Fe": {"Vzz_1e21_V_per_m2": 0.54, "asymmetry": 0.0}, "Rh1": {"Vzz_1e21_V_per_m2": 4.81, "asymmetry": 0.03}, "Rh2": {"Vzz_1e21_V_per_m2": -1.98, "asymmetry": 0.26}}}, "ground_state": {"method": "r²SCAN", "program": "dft", "energy_above_hull_meV_per_atom": 14, "magnetic_order": "ferromagnetic"}, "notes_on_the_results": {"notes": ["By Löwdin's projections, Nb's d orbitals hold 4.12 electrons, and dxy + dx²−y² − (dxz + dyz)/2 − dz² is 0.00, with z along the axis of Vzz. These counts move charge from anions to cations, so they compare only between sites with like neighbours, and to about 0.03 electron. A positive imbalance makes Vzz more positive, but uneven p orbitals, which aren't counted, often outweigh it.", "At Fe, Rh1 and Rh2, a coarser mesh of k-points may change the gradient by up to a quarter, or by 0.04 × 10²¹ V/m² where it is small."]}, "run_times": {"this_property": ["r²SCAN single point with electric field gradients, 2 runs (8 atoms, spin-polarised): 34 s (1,584 k-points) and 65 s (3,388 k-points) on 16 vCPUs (AMD EPYC).", "r²SCAN single point (8 atoms, 896 k-points, spin-polarised): 83 s on 4 vCPUs (AMD EPYC).", "Together these used 32 vCPU-minutes."]}}